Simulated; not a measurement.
{"formula": "TeS", "space_group": "P1", "property": "dielectric response", "method": {"name": "r²SCAN perturbation theory for the field, and r²SCAN+rVV10 finite displacements for the vibrations, at 0 K", "program": "dft", "known_error": "In our tests against measurements, in r²SCAN, electronic permittivities of main-group and closed-shell compounds were typically 4% too high (65 crystals), and static ones under 20 were 4% off (85, mostly measured at room temperature)."}, "notes": ["In our tests on crystals that have gaps under 1.5 eV and no Pb or Bi, the electronic permittivity was up to 40% off.", "The indices and the reflectance, at normal incidence, hold well below the gap and above the vibrations, and the polarisability is by Clausius and Mossotti's relation. A single permittivity is a mean over directions, and the single index and the reflectance follow from the mean electronic permittivity. The principal indices are listed lowest first, and the birefringence is their spread.", "Tensors have x along a and y in the plane of a and b, and a Born tensor is that of the atom at its site's listed position, with a row for each direction of the field. An element's sites are numbered in the structure's order.", "The listed frequencies are harmonic, at Γ and transverse, with each degenerate set given once. Stability away from Γ wasn't calculated.", "The static permittivity is for a cell that keeps its shape, so it leaves out any part from a piezoelectric strain.", "The values leave out spin–orbit coupling.", "The remaining notes are on the crystal's structure and ground state.", "Without spin–orbit coupling, a narrow gap in r²SCAN+rVV10 of a compound of Sb, Te, Hg or Tl can be too wide as well as too narrow.", "With spin–orbit coupling a gap in r²SCAN+rVV10 is usually too narrow, so it needn't be nearer the real one than the gap without."], "caution": "Some of these results are doubtful; see the notes after them.", "structure": {"cell": {"a": 4.274, "b": 4.384, "c": 10.332, "alpha": 89.4, "beta": 89.12, "gamma": 62.41}, "sites": [["Te", "1a", 0, 0, 0], ["Te", "1a", 0.0013, 1.0016, 0.524], ["Te", "1a", 0.7335, 0.7283, 0.3352], ["S", "1a", 0.5356, 0.1928, 0.1678], ["S", "1a", 0.5262, 0.2045, 0.6948], ["S", "1a", 0.725, 0.8136, 0.8319]], "relaxed_in": "r²SCAN+rVV10", "starting_structure": "a guess, made by putting other elements into another crystal's structure, and relaxing or resizing it with learned potentials"}, "values": {"static_permittivity": 15.8, "electronic_permittivity": 11.8, "ionic_permittivity": 4.01, "refractive_index": 3.44, "principal_refractive_indices": [3.069, 3.332, 3.861], "birefringence": 0.792, "reflectance_below_the_gap": 0.302, "electronic_polarisability_Å3_per_formula_unit": 10.7, "static_permittivity_tensor": [[16.7, 1.5, -1.9], [1.5, 12.2, -1.2], [-1.9, -1.2, 18.6]], "electronic_permittivity_tensor": [[11.2, 0.36, -0.7], [0.36, 9.53, -0.59], [-0.7, -0.59, 14.7]], "born_charges_e": [{"site": "Te1", "mean": 1.17, "tensor": [[2.21, -0.06, -0.04], [0.07, -0.32, 0.42], [-0.21, 1.28, 1.63]]}, {"site": "Te2", "mean": 1.26, "tensor": [[3.18, -0.71, -0.68], [-0.64, -0.92, 0.93], [-0.93, 1.88, 1.52]]}, {"site": "Te3", "mean": 0.84, "tensor": [[-0.78, 1.14, 0.57], [1.12, 2.47, -0.91], [0.86, -1.61, 0.85]]}, {"site": "S1", "mean": -1.49, "tensor": [[-1.45, -0.67, -0.31], [-0.7, -1.01, 0.26], [-0.31, -0.16, -2.0]]}, {"site": "S2", "mean": -1.25, "tensor": [[-1.91, 0.41, 0.02], [-0.01, -0.27, -0.46], [0.27, -0.49, -1.58]]}, {"site": "S3", "mean": -0.53, "tensor": [[-1.24, -0.11, 0.45], [0.16, 0.05, -0.24], [0.33, -0.9, -0.42]]}], "infrared_active_frequencies_cm-1": [50, 56, 74, 97, 110, 121, 150, 159, 168, 194, 255, 260, 275, 299, 421], "permittivity_that_each_adds": [0.42, 0.2, 0.5, 0.17, 0.45, 0.47, 0.06, 0.64, 0.63, 0.08, 0.09, 0.26, 0.0, 0.05, 0.02], "other_optical_frequencies_cm-1": [], "highest_polar_longitudinal_frequency_cm-1": 422}, "ground_state": {"method": "r²SCAN+rVV10", "program": "dft", "energy_above_hull_meV_per_atom": 38, "magnetic_order": "none"}, "notes_on_the_results": {"notes": ["The least direct gap is only 1.32 eV in r²SCAN, whose gaps are usually too narrow, so the electronic permittivity and the figures that follow from it may be too large. In our tests r²SCAN's ε∞ was 7% above measurement in GaAs, but 29% in Cu₂O, whose band edge has d states.", "Of the 4.01 that the ions add to the mean permittivity, 0.64 comes from the vibration at 159 cm⁻¹ (kinetic energy 72% S and 28% Te), 0.63 from that at 168 cm⁻¹ (73% S and 27% Te) and 0.50 from that at 74 cm⁻¹ (70% Te and 30% S). The lowest vibration that adds 0.1 or more is at 50 cm⁻¹ (90% Te and 10% S), and adds 0.42. The polar vibrations' mean frequency, weighted by what each adds and taken over inverse squares, is 93 cm⁻¹.", "The lowest optical vibration's kinetic energy is 90% Te and 10% S, and the highest one's 100% S."]}, "run_times": {"this_property": ["r²SCAN+rVV10 finite-difference Γ-point phonons with their ground state (6 atoms, 140 k-points): 1.7 min on 16 vCPUs (AMD EPYC).", "r²SCAN DFPT permittivity and Born charges with their ground state (6 atoms, 140 k-points, further k-points of its own for the field's response): 63 s on 16 vCPUs (AMD EPYC).", "Together these used 43 vCPU-minutes."]}}